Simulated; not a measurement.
{"formula": "RbCaCoCl5", "space_group": "C2/c", "property": "refractive index and optical absorption", "method": {"name": "r²SCAN+U+rVV10 by independent particles, moved to HSE06's gap, without excitons, local fields, phonons or spin–orbit coupling", "program": "dft", "known_error": "We have no test on magnets, and in our tests on 54 other crystals with direct gaps over 1.2 eV, it missed the refractive index measured below the gap by 3% on average."}, "notes": ["In a magnet one shift for all transitions is crude, and those within an ion's own shell, which colour many such crystals, are missing.", "The onsets share the error of HSE06's gap. In our tests on 44 magnetic insulators of 3d metals, HSE06 missed the measured gap, mostly an edge of absorption, by 0.7 eV on average, and was usually too wide.", "Coordinates of k are in the reciprocal axes of the conventional cell.", "The remaining notes are on the crystal's structure and ground state.", "In our tests on five chlorides and bromides, the gap in r²SCAN with a U was up to 1.5 eV too narrow.", "r²SCAN+U+rVV10 can choose the wrong magnetic order, or give one to a crystal that really has none."], "caution": "The crystal's structure or ground state is in some doubt; see the notes after the results.", "structure": {"cell": {"a": 8.847, "b": 11.954, "c": 9.573, "beta": 112.72}, "sites": [["Rb", "4e", 0, 0.3494, 0.25], ["Ca", "4a", 0, 0, 0], ["Co", "4e", 0, 0.685, 0.25], ["Cl", "4e", 0, 0.0866, 0.25], ["Cl", "8f", 0.1154, 0.2089, 0.6195], ["Cl", "8f", 0.1806, 0.4249, 0.9369]], "relaxed_in": "r²SCAN+U+rVV10 (U = 2.3 eV on Co)", "starting_structure": "a calculated one from the Alexandria database"}, "values": {"refractive_index_at_long_wavelengths": 1.64, "electronic_permittivity": 2.68, "refractive_index_at_589_nm": 1.66, "refractive_index_at_589_nm_by_polarisation": {"at 11° from a": 1.64, "along b": 1.66, "at 12° from c": 1.67}, "birefringence_at_long_wavelengths": 0.02, "birefringence_at_589_nm": 0.022, "abbe_number": 43, "onset_of_direct_absorption_at_1_per_μm_eV": 4.82, "onset_above_band_gap_eV": 0.05, "onset_of_direct_absorption_at_10_per_μm_eV": 5.53, "direct_absorption_at_589_nm_per_μm": 0, "efficiency_of_an_ideal_solar_cell_0.5_μm_thick_by_direct_absorption_percent": 0.0}, "ground_state": {"method": "r²SCAN+U+rVV10", "program": "dft", "energy_above_hull_meV_per_atom": 41, "magnetic_order": "ferromagnetic", "kind_of_order_is_decided_in_this_method": false}, "notes_on_the_results": {"notes": ["Every transition is moved up by 1.03 eV, which makes the least direct gap 4.77 eV, as in HSE06. That is also its band gap.", "The transition across r²SCAN+U+rVV10's least direct gap, at a point near k = (0.2, 1, −0.25), is forbidden or nearly so: its Kane energy 2|p|²/m is under 0.01 eV. No transition at that point up to 3.0 eV higher has a mean Kane energy of 1 eV.", "The polarisations' onsets lie close together: their spread, from where one reaches 1 per μm to where all do, is 0.06 eV.", "Up to 12 eV, the mean ε₂, smoothed by 0.1 eV, has 5 peaks, of which the lowest in energy and the most prominent are 0.39 at 5.0 eV, 0.64 at 5.7 eV, 3.2 at 8.2 eV and 3.7 at 10.0 eV.", "The remaining notes are on the crystal's structure and ground state.", "The magnetic order is undecided, since the lowest states are too close to rank with confidence.", "The gap depends on the order: in r²SCAN+U+rVV10 and on the same k-points, another state, with opposed spins and no net moment, has a gap that is 0.08 eV wider."]}, "run_times": {"this_property": ["HSE06 single point with band energies (16 atoms, 18 k-points, bands at 6 k-points, spin-polarised): 98 s on 16 vCPUs (Intel Xeon).", "r²SCAN+U+rVV10 single point with independent-particle optics (16 atoms, 100 k-points, 177 bands, k·p interpolation between the k-points, spin-polarised): 2.3 min on 16 vCPUs (Intel Xeon).", "r²SCAN+U+rVV10 single point with independent-particle optics (16 atoms, 100 k-points, 1 k-point for the optics, 60 empty bands, spin-polarised): 88 s on 16 vCPUs (Intel Xeon).", "Together these used 86 vCPU-minutes."]}}